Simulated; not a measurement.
{"formula": "SnGeTe2", "space_group": "Pm", "property": "surface energy and band edges", "of": {"face": "(1 1 1)", "terminations": ["Te, with Ge at 0.14 Å beneath it as cut", "SnTe, with Ge at 1.32 Å beneath it as cut"]}, "method": {"name": "r²SCAN+rVV10 on a slab", "program": "dft"}, "notes": ["The slab's two sides differ, so its energy and stress are their means, and any pair of numbers is in the order of the terminations.", "The slab is bare and stoichiometric. A learned potential (PET-OMat) chose its cut.", "The values leave out spin–orbit coupling.", "The remaining notes are on the crystal's structure and ground state.", "With spin–orbit coupling a gap in r²SCAN+rVV10 is usually too narrow, so it needn't be nearer the real one than the gap without."], "caution": "Some of these results are doubtful; see the notes after them.", "structure": {"cell": {"a": 4.478, "b": 4.32, "c": 6.234, "beta": 92.43}, "sites": [["Sn", "1a", 0, 0, 0], ["Ge", "1b", 0.4589, 0.5, 0.5198], ["Te", "1a", 0.0429, 0, 0.4858], ["Te", "1b", 0.5253, 0.5, 0.9706]], "relaxed_in": "r²SCAN+rVV10", "starting_structure": "an ordered model of a disordered alloy, made by putting other elements into a structure from the Materials Project or the Crystallography Open Database and relaxing it with the learned potential PET-OMat", "slab": {"atoms": 32, "thickness_A": 22.0, "surface_cell": {"a": 6.22, "b": 7.58, "gamma": 68.3}}}, "values": {"mean_surface_energy_J_per_m2": null, "ionisation_energy_eV": null, "electron_affinity_eV": null}, "ground_state": {"method": "r²SCAN+rVV10", "program": "dft", "energy_above_hull_meV_per_atom": 34, "magnetic_order": "none"}, "notes_on_the_results": {"notes": ["As cut, the slab seems to have an electric field inside, from a polar cut or from charge that passes between its sides, and it wasn't relaxed. Another termination of this face needn't have one. Such a field tilts a slab's levels, and makes its energy depend on its thickness. So its figures are unreliable, and none is given as a value.", "The cut breaks 6.8 Sn–Te (3.03 to 3.22 Å) and 4.6 Ge–Te (2.81 to 2.85 Å) bonds per nm², besides 2.3 Ge–Te (3.41 Å) contacts, for the two new faces together.", "The remaining notes are on the crystal's structure and ground state.", "In r²SCAN+rVV10, a gap as narrow as this crystal's is often half the real one, or less."], "on_the_method": {"known_error": "None applies, since it gives no value."}}, "run_times": {"this_property": ["The learned potential PET-OMat, first guess at the structure, which DFT may not use (4 atoms): 8 s on 4 vCPUs (Intel Xeon).", "The learned potential PET-OMat, screening and relaxations of candidate slabs, 6 runs (at most 128 atoms): from 26 s (1 face) to 1.8 min (13 faces) on 16 vCPUs, summing to 4.3 min.", "r²SCAN+rVV10 single point, 18 runs: from 13 s (32 atoms, 6 k-points, cell with vacuum) to 78 s (48 atoms, 20 k-points, cell with vacuum) on 16 vCPUs (AMD EPYC), summing to 10 min.", "r²SCAN+rVV10 single point, 6 runs: from 11 s (4 atoms, 280 k-points) to 30 s (8 atoms, 160 k-points) on 4 vCPUs, summing to 1.8 min.", "r²SCAN+rVV10 relaxation in a fixed cell, 4 runs (12 k-points, cell with vacuum): from 52 s (32 atoms, 7 steps) to 91 s (32 atoms, 5 steps) on 16 vCPUs, summing to 4.9 min.", "r²SCAN+rVV10 single point with band energies, 2 runs (48 atoms, 20 k-points, bands at 20 k-points, cell with vacuum): 1.9 to 2.3 min each on 16 vCPUs (AMD EPYC).", "r²SCAN+rVV10 single point with band energies, 2 runs (4 atoms, bands at 1 k-point): 9 s (144 k-points) and 9 s (168 k-points) on 4 vCPUs (AMD EPYC).", "HSE06 single point with band energies, 3 runs (4 atoms, 144 k-points, bands at 5 k-points): 19 to 25 s each on 16 vCPUs (AMD EPYC), summing to 64 s.", "HSE06 single point, 2 runs (32 atoms, 6 k-points, cell with vacuum): 13 to 15 min each on 16 vCPUs (AMD EPYC).", "Together these used 14 vCPU-hours.", "These runs were for 9 cuts of its faces together."]}}